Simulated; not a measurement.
{"step": "N2H4* → 2 NH2*", "face": "TiN(100)", "about": "Part of a network of reactions for the thermal atomic layer deposition of TiN on itself. The slab was cut from the crystal at rev-vdW-DF2's lattice (a = 4.230 Å), and is 6.4 Å thick, with its lowest 50% of atoms held and N and Ti outermost. In rev-vdW-DF2 it had the lowest surface energy of 6 endings with the film's own formula, of 6 low-index faces that aren't polar, each in its smallest cell. In rev-vdW-DF2's tests of this slab with Cl, CO and an adatom, a finer k-mesh than the energies' moved an energy of adsorption by up to 0.03 eV (1.4%), a wider cell (where the site was the same) by 0.010 eV (0.5%), and more held layers by 0.12 eV (6.2%), where the percentages are of those energies' mean size. Its low work function can bring the program's warning of density in the vacuum, but 7.5 Å more vacuum moved the energies of NH₃, NH₂ and Br by under 0.001 eV (0.1% of their binding). Vibrations are taken on a rigid slab, so by the reduced mass the stretch of a bond to one of its N, other than H's, can be a quarter or more too low.", "method": "Plane-wave PAW DFT in our DFT code. rev-vdW-DF2 made the structures and vibrations, from starts that learned potentials proposed, and r²SCAN+rVV10, optB88-vdW and RPBE are single points on those structures. optB88-vdW is close kin to rev-vdW-DF2, so their agreement shows little, and RPBE has no dispersion, so it binds large fragments too weakly. A star marks what is adsorbed. Each fragment is alone in its cell on a clean face, where a film that grows is crowded and rough. Energies are electronic, with no zero-point energy unless they say so. The slab is Ti48N48, with its lowest 48 atoms held, in a cell of 1.07 nm² by 22.5 Å, with a dipole correction. Its k-mesh is 2×2 shifted for structures and 3×3 for energies, which are extrapolated from a Gaussian smearing of 0.2 eV. Each energy had a search for lower electronic states. rev-vdW-DF2's also tested for a magnet, and the other methods have spin only where it found one. Wavenumbers are with the slab held still, so by the reduced mass the stretch of a bond to one of its atoms is too low, by up to about half where that atom is much the lighter. Reactants and products are each at their lowest found, and apart, from runs that aren't among those timed here. Free molecules and solids were relaxed in rev-vdW-DF2 too, in cells and meshes of their own, and each method has one cutoff for them and the slab. Atoms count as bonded within 1.22 times the sum of their covalent radii plus 0.1 Å, and hollows of different stacking aren't told apart.", "search": "The learned potential PET-MAD began 18 scans and 40 guesses with the bonds half made, and refined the lowest, which it also tried at 24 other places. Another learned potential climbed from 32 copies of the lowest tops. DFT tried 1 of the lowest paths, and a lower one may exist. Moves between sites and conformers are taken to be faster than the step. One calculator jumped between all these structures, which is the likely cause of any warning on its trajectory's energy.", "known_errors": ["Against 15 barriers of small molecules on Ru, Rh, Ir and NiAl, derived from measurements (three are those of functionals that match molecular beams, one of them RPBE), the mean absolute error was 0.41 eV (46% of the mean size) in rev-vdW-DF2, 0.50 (55%) in r²SCAN+rVV10, 0.35 (39%) in optB88-vdW and 0.16 (18%) in RPBE. On average rev-vdW-DF2 put the 7 from the gas 0.56 eV (77%) too low, the 5 splittings on the surface 0.29 eV (31%) too low and the 3 recombinations 0.28 eV (22%) too high. In rev-vdW-DF2, 29 differences between them of over 0.2 eV (0.87 on average) were 58% off, and 86% had the right sign. So rev-vdW-DF2 missed our pass mark (0.2 eV and 25%, with differences under 50% off and 85% right in sign). RPBE met it. Trends between faces are barely tested. No measured case had a halogen, a precursor or a large ligand, or was on Mo or a silicide.", "A random 162 steps were searched again on PET-MAD alone, about three times as hard and from another seed. In rev-vdW-DF2 its top was over 0.1 eV lower (about 14% of a typical barrier) in 24, and that much higher in 11. Only 10 of the lower ones were converged saddles that lead to the products, and those were at most 0.5 eV lower.", "As a test of the program alone, VASP made r²SCAN+rVV10 single points on the same structures for 1099 steps of smaller fragments without spin. Its barriers differed from our DFT code's by a mean 0.004 eV (0.6% of their mean size), and by at most 0.03."], "outcome": "The top is a saddle that was converged on DFT's forces, with a negative curvature along its mode. DFT relaxations from its two sides gave the structures before and after it. Those could stop at 0.05 eV/Å, so either may be a shelf and no true minimum.", "top_above_the_reactants_eV": {"rev-vdW-DF2": 0.41, "r²SCAN+rVV10": 0.47, "optB88-vdW": 0.35, "RPBE": 0.4, "range": "0.12 eV, 29% of their mean size (0.12 eV without RPBE)"}, "top_above_the_free_molecule_eV": {"rev-vdW-DF2": -0.68, "r²SCAN+rVV10": -0.72, "optB88-vdW": -0.78, "RPBE": 0.13, "range": "0.91 eV, 158% of their mean size (0.10 eV without RPBE)", "signs": "differ, but only by RPBE's"}, "reaction_energy_eV": {"rev-vdW-DF2": -1.46, "r²SCAN+rVV10": -1.8, "optB88-vdW": -1.63, "RPBE": -1.76, "range": "0.34 eV, 20% of their mean size (0.34 eV without RPBE)", "signs": "agree"}, "rates": {"about": "By transition-state theory, at kT/h over the highest in free energy of the top and the two sides, with no tunnelling, diffusion or count of equivalent paths. Where two fragments meet, a constant is per site, and is to be multiplied by both coverages. The adsorbate's atoms vibrate harmonically on a rigid slab, with imaginary modes and those under 50 cm⁻¹ raised to that, which understates the entropy of what is loosely bound.", "°C": [200, 300, 400], "forward": {"rev-vdW-DF2_zero_point_change_to_the_top_eV": -0.11, "rev-vdW-DF2_prefactor_over_the_top_at_300_°C_per_s": "1.2e+13", "log10_rate_constant_per_s": {"rev-vdW-DF2": [9.8, 10.5, 10.9], "r²SCAN+rVV10": [9.2, 10.0, 10.5], "optB88-vdW": [10.5, 11.0, 11.4], "RPBE": [10.0, 10.6, 11.0], "range": [1.3, 1.0, 0.9], "range_without_RPBE": [1.3, 1.0, 0.9]}}, "backward": {"rev-vdW-DF2_zero_point_change_to_the_top_eV": 0.09, "rev-vdW-DF2_prefactor_over_the_top_at_300_°C_per_s": "9.4e+11", "log10_rate_constant_per_s": {"rev-vdW-DF2": [-8.8, -5.3, -2.8], "r²SCAN+rVV10": [-13.1, -8.8, -5.8], "optB88-vdW": [-10.1, -6.3, -3.7], "RPBE": [-11.9, -7.8, -4.9], "range": [4.3, 3.5, 3.0], "range_without_RPBE": [4.3, 3.5, 3.0]}}, "from_the_gas": {"about": "Of an ideal gas that is trapped at every collision, and then either leaves or takes this step, on 15 sites a nm².", "collisions_per_site_and_s_at_10_Pa": [14000.0, 13000.0, 12000.0], "log10_chance_per_collision": {"rev-vdW-DF2": [0.0, 0.0, 0.0], "r²SCAN+rVV10": [0.0, 0.0, 0.0], "optB88-vdW": [0.0, 0.0, 0.0], "RPBE": [-5.0, -4.7, -4.4], "range": [5.0, 4.7, 4.4], "range_without_RPBE": [0.0, 0.0, 0.0]}}}, "in_rev-vdW-DF2": {"apart": {"N2H4*": "N to 1 Ti (×2)", "NH2*": "N to 1 Ti"}, "along_the_path": {"before": {"eV_against_the_top_on_the_structures_mesh": -0.41, "parting_N1–N4_Å": 1.46, "bonded": "N to 1 Ti (×2)"}, "top": {"eV_against_the_top_on_the_structures_mesh": 0.0, "parting_N1–N4_Å": 1.79, "bonded": "N to 1 Ti (×2)"}, "after": {"eV_against_the_top_on_the_structures_mesh": -1.81, "parting_N1–N4_Å": 3.17, "bonded": "N to 1 Ti (×2)"}}, "at_the_top": {"bonds_to_the_slab_Å": {"N1–Ti(s)": [2.22], "N4–Ti(s)": [2.22]}, "own_bonds_Å": {"N1–H2": 1.03, "N1–H3": 1.03, "N1–N4": 1.79, "N4–H5": 1.03, "N4–H6": 1.03}, "bader_charge_e": -0.26, "bader_charges_e": {"N1": -0.8, "H2": 0.34, "H3": 0.34, "N4": -0.8, "H5": 0.34, "H6": 0.34}, "work_function_eV": {"clean": 3.17, "with_it": 2.55}, "d_band_centre_of_the_bonded_atoms_when_clean_eV": 0.79, "largest_move_of_a_slab_atom_Å": 0.11, "wavenumbers_cm-1": "546i 88 137 167 310 365 444 447 847 945 946 973 1459 1496 3300 3312 3410 3418", "structure_Å": "N1 0.00 0.00 2.10; H2 0.64 0.53 2.70; H3 -0.30 -0.82 2.65; N4 -1.47 1.01 2.10; H5 -1.18 1.83 2.65; H6 -2.12 0.48 2.70; Ti(s) 0.50 -0.32 -0.04; Ti(s) -1.97 1.33 -0.04"}}, "notes": ["No barrier was sought between the gas and its adsorbed state."], "run_times": ["a search for a fragment's poses with the learned potential PET-MAD (102 atoms): 318 s on 16 vCPUs (Intel Xeon).", "a search for a step's saddles with the learned potential PET-MAD (102 atoms): 1,422 s on 16 vCPUs (Intel Xeon).", "rev-vdW-DF2 search for a saddle and its ends in our DFT code, with the learned potential PET-MAD choosing the steps (102 atoms): 609 s on 16 vCPUs (Intel Xeon).", "rev-vdW-DF2 relaxation of a slab in our DFT code (96 atoms): 72 s on 16 vCPUs (Intel Xeon).", "rev-vdW-DF2 single point on a slab in our DFT code, with a search for lower electronic states, 3 runs (96 to 102 atoms): 50 to 551 s each on 16 vCPUs (AMD EPYC, Intel Xeon).", "r²SCAN+rVV10 single point on a slab in our DFT code, with a search for lower electronic states, 2 runs (96 to 102 atoms): 131 to 435 s each on 16 vCPUs (AMD EPYC, Intel Xeon).", "optB88-vdW single point on a slab in our DFT code, with a search for lower electronic states, 2 runs (96 to 102 atoms): 105 to 121 s each on 16 vCPUs (Intel Xeon).", "RPBE single point on a slab in our DFT code, with a search for lower electronic states, 2 runs (96 to 102 atoms): 47 to 51 s each on 16 vCPUs (AMD EPYC, Intel Xeon).", "searches for saddles and their ends with a learned potential, and not DFT (102 atoms): 13 s on one shared H100.", "rev-vdW-DF2 force constants of an adsorbate by finite differences in our DFT code (102 atoms): 661 s on 16 vCPUs (Intel Xeon)."]}